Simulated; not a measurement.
{"formula": "CoAs3", "space_group": "Im-3", "property": "Bader charges", "method": {"name": "r²SCAN, with Bader's analysis of the density", "program": "our DFT code", "known_error": "In our tests on over 100 crystals, our DFT code's and VASP's mean charges of an element differed by 0.01 e in the median, and by about 0.3 e at most, in perchlorates, where our DFT code's match a calculation with all the electrons."}, "notes": ["A Bader charge is not an oxidation state: in a salt it's usually smaller, and in an alloy it also counts how the atoms share the space.", "Our own script averages the atoms' charges, and gives any maximum of the density on a bond between two like atoms of a non-metal or metalloid to those atoms."], "caution": "The crystal's structure or ground state is in some doubt; see the notes after the results.", "values": {"mean_charges_e": {"Co": 0.13, "As": -0.04}, "mean_basin_volumes_Å3": {"Co": 11.4, "As": 19.1}}, "structure": {"cell": {"a": 8.2}, "sites": [["Co", "8c", 0.25, 0.25, 0.25], ["As", "24g", 0, 0.1507, 0.3417]], "relaxed_in": "r²SCAN", "starting_structure": "a measured one from the Crystallography Open Database"}, "ground_state": {"method": "r²SCAN", "program": "our DFT code", "energy_above_hull_meV_per_atom": 0, "magnetic_order": "none"}, "notes_on_the_results": {"notes": ["The remaining notes are on the crystal's structure and ground state.", "In r²SCAN, a gap as narrow as this crystal's is often half the real one, or less."]}, "run_times": {"this_property": ["Our DFT code, r²SCAN single point with Bader charges (16 atoms, 6×6×6 k-mesh): 55 s on 4 vCPUs (Intel Xeon)."]}}